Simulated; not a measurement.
{"formula": "Ag2CdSiSe2S2", "space_group": "Fmm2", "property": "Bader charges", "method": {"name": "r²SCAN, with Bader's analysis of the density", "program": "our DFT code", "known_error": "In our tests on over 100 crystals, our DFT code's and VASP's mean charges of an element differed by 0.01 e in the median, and by about 0.3 e at most, in perchlorates, where our DFT code's match a calculation with all the electrons."}, "notes": ["A Bader charge is not an oxidation state: in a salt it's usually smaller, and in an alloy it also counts how the atoms share the space.", "Our own script averages the atoms' charges, and gives any maximum of the density on a bond between two like atoms of a non-metal or metalloid to those atoms.", "The remaining notes are on the crystal's structure and ground state.", "r²SCAN puts Cu's and Ag's filled d levels too high, so such a compound's gap is typically 0.6 to 1.1 eV too narrow, and can close."], "values": {"mean_charges_e": {"Ag": 0.39, "Cd": 0.91, "Si": 2.44, "Se": -0.95, "S": -1.12}, "mean_basin_volumes_Å3": {"Ag": 22.8, "Cd": 21.4, "Si": 7.3, "Se": 31.2, "S": 27.3}}, "structure": {"cell": {"a": 7.944, "b": 8.165, "c": 11.811}, "sites": [["Ag", "8b", 0.25, 0.25, 0], ["Cd", "4a", 0, 0, 0.2357], ["Si", "4a", 0, 0, 0.7329], ["Se", "8c", 0, 0.2212, 0.8516], ["S", "8d", 0.2168, 0, 0.6246]], "relaxed_in": "r²SCAN", "starting_structure": "a calculated one from the Open Quantum Materials Database"}, "ground_state": {"method": "r²SCAN", "program": "our DFT code", "energy_above_hull_meV_per_atom": 38, "magnetic_order": "none"}, "run_times": {"this_property": ["Our DFT code, r²SCAN single point with Bader charges (8 atoms, 200 k-points): 21 s on 4 vCPUs (AMD EPYC)."]}}